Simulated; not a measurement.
{"formula": "Y6C3Se2", "space_group": "C2/m", "property": "orbital make-up of the electronic states", "method": {"name": "r²SCAN, with Löwdin's projections of the states", "program": "our DFT code", "known_error": "In our tests on 61 crystals, our DFT code and VASP agreed within 0.05 eV on a centre and 1 point on a share nine times in ten, but another choice of orbitals often changes a share by 10 to 60% of itself, and typically moves a centre by 0.1 eV, or by 0.3 for an early metal's d and 0.7 for a metal's p."}, "notes": ["Our DFT code projects the states on free atoms' orbitals, made orthogonal by Löwdin's method, and our own script averages over energy, so counts and shares are approximate.", "A shell's centre is the mean energy of the middle 80% of its filled states, over all its element's atoms, and its marks are the means around their 10% and 90% points. Its count includes its share of the bonds, so a formally empty shell has one too.", "Energies are from the Fermi level, and states are counted down to −17 eV. A shell may have gaps between its marks, so its centre is a mean and needn't be a level. Weight in a distant band can pull a mark far out, and the centre too.", "Densities of states are of both spins, and are converged to about 5%, except beside narrow peaks and in dips. Those at the Fermi level are averaged over about 0.1 eV, so beside a steep edge they take in its tail.", "The rest of the states lies in shells that aren't named, such as most elements' outer s, or in no orbital, as between the atoms. Most metals' empty p shells aren't projected on, so their neighbours' counts and shares take in part of that weight.", "The d shell of Y is wide enough to take in part of the neighbours' states, so its weight in the filled states and at the Fermi level can be too high.", "These states are calculated without spin–orbit coupling, which would split Se 4p."], "caution": "The crystal's structure or ground state is in some doubt; see the notes after the results.", "values": {"filled_shells": {"Y 4d": {"electrons_per_atom": 1.9, "centre_eV": null, "lower_mark_eV": null, "upper_mark_eV": -0.8}, "C 2p": {"electrons_per_atom": 3.4, "centre_eV": -1.96, "lower_mark_eV": -2.8, "upper_mark_eV": -1.5}, "Se 4p": {"electrons_per_atom": 4.7, "centre_eV": -4.32, "lower_mark_eV": -5.2, "upper_mark_eV": -2.8}}, "states_at_the_fermi_level_per_eV_per_atom": 0.34, "mean_states_per_eV_per_atom_in_ranges_from_the_fermi_level": {"−1.5 to 0 eV": 0.17, "−0.3 to 0 eV": 0.24, "0 to 0.3 eV": 0.37, "0 to 1.5 eV": 0.37}, "shares_at_the_fermi_level_percent": {"Y 4d": 85, "C 2p": 3, "Se 4p": 2, "the rest": 10}, "states_at_the_fermi_level_per_eV_per_atom_of_its_element": {"Y 4d": 0.53, "C 2p": 0.041, "Se 4p": 0.031}}, "structure": {"cell": {"a": 6.428, "b": 11.135, "c": 6.935, "beta": 108.11}, "sites": [["Y", "4i", 0.2636, 0, 0.8031], ["Y", "8j", 0.2319, 0.1686, 0.2011], ["C", "2a", 0, 0, 0], ["C", "4g", 0, 0.3312, 0], ["Se", "4h", 0, 0.1659, 0.5]], "relaxed_in": "r²SCAN", "starting_structure": "a calculated one from the Alexandria database"}, "ground_state": {"method": "r²SCAN", "program": "our DFT code", "energy_above_hull_meV_per_atom": 0, "magnetic_order": "ferromagnetic", "kind_of_order_is_decided_in_this_method": false}, "notes_on_the_results": {"notes": ["Part of Y 4d lies far down, among the s bands, which pull its lower mark down to −9.0 eV, and can pull its centre too, which comes out at −2.97 eV, so neither is given as a value.", "Within 1.5 eV of the Fermi level the density of states, per eV and atom and averaged over about 0.1 eV, is highest (1.36) at the lower end of that range. Within 1.5 eV of the Fermi level it is lowest (0.018) at −1.20 eV.", "The remaining notes are on the crystal's structure and ground state.", "The magnetic order is undecided, since a rougher run with opposed spins, which are slight within the atomic spheres, ended near or below parallel spins and wasn't followed up. DFT often gives a metal weak moments that the real one lacks, so this one's may not be real."]}, "run_times": {"this_property": ["Our DFT code, r²SCAN single point with density of states (11 atoms, 294 k-points, 1,440-point k-mesh for the density of states, spin-polarised): 1.9 min on 16 vCPUs (AMD EPYC)."]}}